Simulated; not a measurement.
{"formula": "Mg6Ni5Rh", "space_group": "Cmmm", "property": "orbital make-up of the electronic states", "method": {"name": "r²SCAN, with Löwdin's projections of the states", "program": "our DFT code", "known_error": "In our tests on 61 crystals, our DFT code and VASP agreed within 0.05 eV on a centre and 1 point on a share nine times in ten, but another choice of orbitals often changes a share by 10 to 60% of itself, and typically moves a centre by 0.1 eV, or by 0.3 for an early metal's d and 0.7 for a metal's p."}, "notes": ["Our DFT code projects the states on free atoms' orbitals, made orthogonal by Löwdin's method, and our own script averages over energy, so counts and shares are approximate.", "A shell's centre is the mean energy of the middle 80% of its filled states, over all its element's atoms, and its marks are the means around their 10% and 90% points. Its count includes its share of the bonds, so a formally empty shell has one too.", "Energies are from the Fermi level, and states are counted down to −12 eV. A shell may have gaps between its marks, so its centre is a mean and needn't be a level. Weight in a distant band can pull a mark far out, and the centre too.", "Densities of states are of both spins, and are converged to about 5%, except beside narrow peaks and in dips. Those at the Fermi level are averaged over about 0.1 eV, so beside a steep edge they take in its tail."], "caution": "Some of these results are doubtful; see the notes after them.", "values": {"filled_shells": {"Ni 3d": {"electrons_per_atom": 9.1, "centre_eV": -1.63, "lower_mark_eV": -2.7, "upper_mark_eV": -1.0}, "Rh 4d": {"electrons_per_atom": 9.0, "centre_eV": -2.32, "lower_mark_eV": -3.6, "upper_mark_eV": -1.1}}, "states_at_the_fermi_level_per_eV_per_atom": 0.32, "mean_states_per_eV_per_atom_in_ranges_from_the_fermi_level": {"−1.5 to 0 eV": 1.51, "−0.3 to 0 eV": 0.27, "0 to 0.3 eV": 0.4, "0 to 1.5 eV": 0.38}, "shares_at_the_fermi_level_percent": {"Ni 3d": 46, "Rh 4d": 5, "the rest": 49}, "states_at_the_fermi_level_per_eV_per_atom_of_its_element": {"Ni 3d": 0.35, "Rh 4d": 0.21}}, "structure": {"cell": {"a": 4.278, "b": 12.834, "c": 6.051}, "sites": [["Mg", "4k", 0, 0, 0.2483], ["Mg", "8n", 0, 0.3327, 0.2496], ["Ni", "2b", 0.5, 0, 0], ["Ni", "4i", 0, 0.1673, 0], ["Ni", "4j", 0, 0.1676, 0.5], ["Rh", "2c", 0.5, 0, 0.5]], "relaxed_in": "r²SCAN", "starting_structure": "a calculated one from the Alexandria database"}, "ground_state": {"method": "r²SCAN", "program": "our DFT code", "energy_above_hull_meV_per_atom": 53, "magnetic_order": "ferromagnetic", "kind_of_order_is_decided_in_this_method": false}, "notes_on_the_results": {"notes": ["Within 1.5 eV of the Fermi level the density of states, per eV and atom and averaged over about 0.1 eV, is highest (4.11) at −1.35 eV. It stays above half of that from −1.73 to −1.02 eV, which reaches beyond those 1.5 eV. Within 1.5 eV of the Fermi level it is lowest (0.27) at −0.20 eV.", "The rest of the states lies in shells that aren't named, such as most elements' outer s, or in no orbital, as between the atoms. At the Fermi level it is so large that the named shells are a poor description. Most metals' empty p shells aren't projected on, so their neighbours' counts and shares take in part of that weight.", "The remaining notes are on the crystal's structure and ground state.", "The magnetic order is undecided, since the lowest states are too close to rank with confidence. DFT often gives a metal weak moments that the real one lacks, so this one's may not be real."]}, "run_times": {"this_property": ["Our DFT code, r²SCAN single point with density of states (12 atoms, 486 k-points, 2,816-point k-mesh for the density of states, spin-polarised): 1.9 min on 16 vCPUs (AMD EPYC)."]}}